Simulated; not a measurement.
{"formula": "CuCdCl4·4H2O", "space_group": "P-1", "property": "lattice thermal conductivity", "of": {"temperature_K": 600}, "method": {"name": "the phonons' Boltzmann equation with three-phonon, four-phonon and isotope scattering but none by spins, and wave-like tunnelling between branches, on forces from r²SCAN+rVV10", "program": "The DFT code, phono3py 4.13 and FourPhonon 1.3, with our own scripts for the force constants", "known_error": "In our tests near 300 K, some in PBEsol, crystals that were too anharmonic for this method or had imaginary modes came out at 0.3 to 4 times the measured value."}, "notes": ["The forces are those of the antiferromagnetic state that was calculated, at 0 K. Heat that the spins carry is left out, and so is their scattering of phonons. That scattering would lower the lattice's part, above all where the spins are disordered. In our test at 300 K, MnF₂, MnO and MnTe, and NiO and Fe₂O₃ with a U, came out at 0.7 to 1.4 times their measured conductivities, but Cr₂O₃ at 3.4 times.", "An element's sites are numbered in the order in which the structure lists them.", "Wavevectors q are in the reciprocal axes of the conventional cell.", "The remaining notes are on the crystal's structure and ground state.", "Without a U, the gap in r²SCAN+rVV10 of a compound with moments on an open d shell can be several times too narrow.", "r²SCAN+rVV10 can choose the wrong magnetic order, or give one to a crystal that really has none."], "caution": "Some of these results are doubtful; see the notes after them.", "values": {"conductivity_W_per_m_K": null}, "structure": {"cell": {"a": 3.864, "b": 6.946, "c": 8.583, "alpha": 87.95, "beta": 83.01, "gamma": 74.74}, "sites": [["Cu", "1a", 0, 0, 0], ["Cd", "1f", 0.5, 0, 0.5], ["O", "2i", 0.1288, 0.7186, 0.9551], ["O", "2i", 0.2679, 0.494, 0.2092], ["H", "2i", 0.1098, 0.4097, 0.2459], ["H", "2i", 0.1531, 0.6399, 0.0541], ["H", "2i", 0.3542, 0.6634, 0.8853], ["H", "2i", 0.278, 0.5694, 0.3016], ["Cl", "2i", 0.1277, 0.737, 0.53], ["Cl", "2i", 0.4345, 0.0595, 0.8063]], "relaxed_in": "r²SCAN+rVV10", "starting_structure": "a measured one from the Crystallography Open Database"}, "ground_state": {"method": "r²SCAN+rVV10", "program": "dft", "energy_above_hull_meV_per_atom": 0, "magnetic_order": "antiferromagnetic", "kind_of_order_is_decided_in_this_method": false}, "notes_on_the_results": {"notes": ["The conductivity isn't settled, since in displacements as large as thermal motion's at 600 K the cubic forces are 30.3% of the harmonic ones, and we trust force constants of the lattice at rest only up to 30%. The fitted force constants give no imaginary phonon.", "Its phonons' widths are on average 94.0% of their frequencies, counting none as over 100%, where we trust this perturbation theory only up to 8%. Without four-phonon scattering, whose calculated rates are unsure once they are so high, the mean width would be 18.7%. Much of the heat would pass by tunnelling between modes, which this method overestimates in a crystal of weakly bound layers, chains or molecules. The solution itself came to 2.00 W/(m K), as a mean over directions. That and the figures below may be far off, and count as no values. In our tests, crystals that were too anharmonic mostly came out at 0.4 to 0.9 times their measured conductivities, but CuI at 4 times. The force constants were fitted to the forces in 70 randomly displaced supercells, with Born charges found by perturbation theory with PBEsol+U, on the crystal as relaxed in that, with a U of 7 eV on Cu.", "By direction, the solution came to 1.81 W/(m K) along a, 2.25 along b and 2.26 along c, and its principal values are 0.84, 2.50 and 2.65. The lowest lies 38° from the normal to b and c. The lowest isn't settled, since much of it is tunnelling between modes, which this method overestimates across weakly bound layers or chains.", "The heat capacity is 2.52 MJ/(m³ K). In displacements as large as classical thermal motion's, the cubic forces are 30% of the harmonic ones. The strongest bonds set that figure, which says little of a loosely held atom. Over all the modes, most of which carry little heat, the phonons' widths are on average 94.0% of their frequencies, and would be 18.7% without four-phonon scattering. Four-phonon collisions make 89% of the scattering of those that carry the heat.", "Half of the heat is carried by phonons below 36 cm⁻¹, and nine tenths below 148, in a spectrum that reaches 3682 and whose widest gap runs from 1697 to 3158. Half is carried by free paths of over 0.50 nm, in modes that hold 0.40% of the heat capacity. Half is carried by phonons that are faster than 1.9 km/s, and half by those that live longer than 0.22 ps. These medians follow whichever modes still carry the heat, so more scattering can raise them.", "By frequency, in steps of 25 cm⁻¹ from zero, the shares of the heat are 25, 41, 13, 6, 4, 3, 2, 2 and 2%, with 4% above 225. By branch, counted from the lowest at each wavevector, the first 6 carry 11, 35, 24, 3, 5 and 3%, and the other 48 together 18%.", "These are the 8 modes with the largest shares of the heat on this mesh of 385 wavevectors, each with its number of equivalent wavevectors, its frequency, speed and lifetime, and their joint share: branch 3 at q = (0, 1/7, 0), ×2, 25 cm⁻¹, 3.3 km/s, 0.91 ps, 5.9%; branch 2 at q = (1/11, 0, 0), ×2, 18 cm⁻¹, 2.2 km/s, 1.6 ps, 5.2%; branch 3 at q = (0, 0, 1/5), ×2, 33 cm⁻¹, 4.2 km/s, 0.36 ps, 4.4%; branch 2 at q = (0, 1/7, 0), ×2, 15 cm⁻¹, 2.1 km/s, 1.5 ps, 4.1%; branch 2 at q = (0, 1/7, −1/5), ×2, 24 cm⁻¹, 2.1 km/s, 0.92 ps, 2.2%; branch 1 at q = (1/11, 0, 0), ×2, 15 cm⁻¹, 1.9 km/s, 0.81 ps, 2.0%; branch 3 at q = (1/11, 0, 1/5), ×2, 38 cm⁻¹, 3.2 km/s, 0.31 ps, 2.0%; branch 3 at q = (1/11, 0, 0), ×2, 32 cm⁻¹, 3.9 km/s, 0.18 ps, 1.9%. The modes nearest Γ also stand for the longer waves that the mesh misses, so their shares, and those of the lowest frequencies, depend on the mesh. The four-phonon rates are sampled at random, so the lifetime and share of a mode that is scattered mostly that way can be far off.", "It would be 18% higher without four-phonon scattering, the same with one isotope of each element, and the same by relaxation times. Tunnelling between modes gives 99% of it, or 2.0 W/(m K), which is left out of the shares of the heat above. In grains of 100 nm, whose walls scatter every phonon, it is 2.00 W/(m K), or 100% as much. That includes 2.0 W/(m K) of tunnelling, which was calculated again with the walls' scattering added to the modes' widths. Of the heat in those grains, tunnelling aside, half is carried below 37 cm⁻¹ and nine tenths below 149, and the lowest three branches carry 70%. Tunnelling isn't calculated again for the mean values without four-phonon scattering and with one isotope of each element, but is held at 2.0 W/(m K).", "By the fitted force constants, the lowest optical mode at Γ is 51 cm⁻¹, moving the atoms mostly along a, with 39% of its kinetic energy on Cd, 29% on Cu, 20% on Cl (12% on Cl1) and 11% on O; and the lowest mode of the waves that double the cell, at q = (0, 1/2, 0), is 32 cm⁻¹, with 36% of its kinetic energy on Cd, 31% on Cl (17% on Cl2 and 14% on Cl1), 17% on Cu and 14% on O. Under 40 cm⁻¹ the fit can be off by tens of cm⁻¹, and can hide a weak instability. A mode can be low because its atoms are heavy, so these shares needn't show which atom is held most loosely.", "At 600 K its phonons are strongly damped. Heat then also shifts their frequencies, which is left out, and can change the value by a third or more. The widths and the four-phonon share may be too high, and the conductivity too low, since the crystal has stiff bonds, with phonons up to 3682 cm⁻¹, and where such bonds swing, as in a molecular ion, this method can overstate four-phonon scattering. Hydrogen's zero-point motion is large, and its effect on the force constants is left out. In our test, r²SCAN gave LiH 1.5 times its measured conductivity, and NaH 3 times a pressed pellet's.", "A separate calculation of its harmonic spectrum, by frozen waves, found no imaginary mode at its own wavevectors.", "The remaining notes are on the crystal's structure and ground state.", "The magnetic order is undecided, since the lowest states are too close to rank with confidence.", "The gap depends on the order: in r²SCAN+rVV10 and on the same k-points, another state, with a net moment of 1.0 μB per formula unit, has a gap that is 0.07 eV narrower."]}, "run_times": {"this_property": ["Drawing of randomly displaced supercells: 3 s on 4 vCPUs (AMD EPYC).", "r²SCAN+rVV10 single point, 74 runs (spin-polarised): from 23 s (108 atoms, 5 k-points) to 2.9 min (180 atoms, 18 k-points) on 16 vCPUs, summing to 65 min.", "PBEsol+U single point, 2 runs (36 atoms, 24 k-points, spin-polarised): 10 s each on 16 vCPUs (AMD EPYC).", "PBEsol+U search for the lowest filling of the orbitals (36 atoms, 8 k-points, spin-polarised, light settings): 31 s on 4 vCPUs (AMD EPYC).", "PBEsol+U relaxation, 2 runs (36 atoms, spin-polarised): 36 s (24 k-points, 12 steps) and 38 s (108 k-points, 2 steps) on 16 vCPUs (AMD EPYC).", "PBEsol+U single point with band energies, 2 runs (36 atoms, 108 k-points, spin-polarised): 43 s (bands at 82 k-points) and 53 s (bands at 111 k-points) on 16 vCPUs (AMD EPYC).", "PBEsol+U DFPT permittivity and Born charges with their ground state (36 atoms, 64 k-points, further k-points of its own for the field's response, spin-polarised): 72 s on 16 vCPUs (AMD EPYC).", "phono3py and FourPhonon, phonon Boltzmann transport with three-phonon scattering and randomly sampled four-phonon processes, after a fit of force constants to given forces (18 atoms, 385 three-phonon q-points): 15 min on 16 vCPUs (AMD EPYC).", "Together these used 23 vCPU-hours."]}}